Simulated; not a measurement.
{"formula": "Fe3Al2Si3", "space_group": "P-1", "property": "large polarons", "method": {"name": "r²SCAN, by Fröhlich's model and Feynman's solution of it, from the band masses, the Born charges and the vibrations at Γ", "program": "dft", "known_error": "In our tests on six simple semiconductors and halides, the electrons' coupling lay within 20% of the value that follows from measurements in five (listed by Devreese, arXiv:cond-mat/0004497) and was half of it in CuCl (whose measured phonon we took from memory), and holes, edges of d or f bands and compounds of Pb, Bi or Po weren't tested."}, "notes": ["Masses are in electron masses, at the polar phonons' energy from each band edge, and α is the Fröhlich coupling. The model leaves out short-range forces, which can trap a carrier whatever its α.", "Here k is in the reciprocal vectors of the cell that is given.", "The remaining notes are on the crystal's structure and ground state.", "In an intermetallic compound, boride, carbide or silicide of a transition metal, the gap in r²SCAN can be too wide as well as too narrow."], "caution": "Some of these results are doubtful; see the notes after them.", "values": {"electron_frohlich_coupling": null, "electron_polaron_binding_meV": null, "electron_polaron_mass_m_e": null, "hole_frohlich_coupling": null, "hole_polaron_binding_meV": null, "hole_polaron_mass_m_e": null, "mean_longitudinal_polar_phonon_meV": 50}, "structure": {"cell": {"a": 4.561, "b": 6.27, "c": 7.392, "alpha": 101.85, "beta": 106.78, "gamma": 100.58}, "sites": [["Fe", "2i", 0.0393, 0.2914, 0.4143], ["Fe", "2i", 0.1345, 0.3181, 0.0569], ["Fe", "2i", 0.3645, 0.028, 0.2328], ["Al", "2i", 0.0503, 0.6443, 0.272], ["Al", "2i", 0.4135, 0.6749, 0.0512], ["Si", "2i", 0.1802, 0.9771, 0.8876], ["Si", "2i", 0.2752, 0.0411, 0.5322], ["Si", "2i", 0.4582, 0.587, 0.6521]], "relaxed_in": "r²SCAN", "starting_structure": "a measured one from the Crystallography Open Database"}, "ground_state": {"method": "r²SCAN", "program": "dft", "energy_above_hull_meV_per_atom": 0, "magnetic_order": "none"}, "notes_on_the_results": {"notes": ["ε∞ is 23.86 and ε₀ is 44.2, and 1/ε∞ − 1/ε₀, as a mean over directions, is 0.0192. The longitudinal polar modes that screen most lie between 31 and 64 meV.", "Electrons, at the zone-boundary point k = (0, 0.5, 0): the conductivity mass is 2.1, and α uses ⟨√m⟩² = 3.0. Summed over the polar modes, α is 0.56, and with a mean phonon of 50 meV the length √(ħ/2mω) is 5.0 Å. That is only a few atomic spacings, so the model's values are rough. The polaron is bound by 28.0 meV, and its mass is 2.5. With the band's anisotropy, the coupling is taken to add to the polaron's mass as α = 0.91 would in a round band. By direction and band, the masses run from about 0.66 to 9.5 or more, so one mass stands for them only roughly. None of these numbers for the electrons counts as a value, since in r²SCAN another valley, or a flat stretch of the band, lies within 0.05 eV of their edge, and the model leaves that out.", "Holes, at a point near k = (−0.35, 0.35, 0.05): the conductivity mass is 0.61, and α uses ⟨√m⟩² = 0.65. Summed over the polar modes, α is 0.26, and with a mean phonon of 50 meV the length √(ħ/2mω) is 10.9 Å. The polaron is bound by 12.9 meV, and its mass is 0.64. By direction and band, the masses run from about 0.42 to 1.3 or more, so one mass stands for them only roughly. None of these numbers for the holes counts as a value, since in r²SCAN another valley, or a flat stretch of the band, lies within 0.05 eV of their edge, and the model leaves that out.", "With so narrow a calculated gap, ε∞ and a light band's mass can be far off, and the polarons' values with them."]}, "run_times": {"this_property": ["r²SCAN DFPT Γ-point phonons, permittivity and Born charges with their ground state (16 atoms, 240 k-points, 1,400-point k-mesh for the field's response in a reduced basis): 34 min on 16 vCPUs (AMD EPYC).", "r²SCAN single point with band energies, 8 runs (16 atoms, 140 k-points): from 6 s to 17 s (both of those: bands at 15 k-points) on 16 vCPUs, summing to 81 s.", "Together these used 9.5 vCPU-hours."]}}